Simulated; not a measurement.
{"formula": "LaPd6Au", "space_group": "P4/mmm", "property": "Bader charges", "method": {"name": "r²SCAN, with Bader's analysis of the density", "program": "our DFT code", "known_error": "In our tests on over 100 crystals, our DFT code's and VASP's mean charges of an element differed by 0.01 e in the median, and by about 0.3 e at most, in perchlorates, where our DFT code's match a calculation with all the electrons."}, "notes": ["A Bader charge is not an oxidation state: in a salt it's usually smaller, and in an alloy it also counts how the atoms share the space.", "Our own script averages the atoms' charges, and gives any maximum of the density on a bond between two like atoms of a non-metal or metalloid to those atoms.", "Electrons between the atoms, as in an electride, count as an atom's unless the density has a maximum there.", "The values leave out spin–orbit coupling."], "values": {"mean_charges_e": {"La": 1.45, "Pd": -0.21, "Au": -0.2}, "mean_basin_volumes_Å3": {"La": 17.4, "Pd": 16.7, "Au": 18.2}}, "structure": {"cell": {"a": 5.672, "c": 4.231}, "sites": [["La", "1a", 0, 0, 0], ["Pd", "2f", 0, 0.5, 0], ["Pd", "4k", 0.2584, 0.2584, 0.5], ["Au", "1c", 0.5, 0.5, 0]], "relaxed_in": "r²SCAN", "starting_structure": "a calculated one from the Alexandria database"}, "ground_state": {"method": "r²SCAN", "program": "our DFT code", "energy_above_hull_meV_per_atom": 51, "magnetic_order": "none"}, "run_times": {"this_property": ["Our DFT code, r²SCAN single point with Bader charges (8 atoms, 648 k-points): 25 s on 4 vCPUs (AMD EPYC)."]}}